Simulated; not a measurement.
{"material": "amorphous Sc₀.₇Al₀.₃O₁.₅ on InSb", "family": "amorphous insulators on silicon, germanium and other cubic channels", "design": {"channel": "InSb", "host": "Sc", "guest": "Al", "share": 0.3, "nitrogen": 0}, "what": "one cell of amorphous Sc₀.₇Al₀.₃O₁.₅", "formula": "Al13Sc31O66", "method": "Quenched from the melt with the learned potential PET-MAD, which also gave the vibrations, and relaxed with its cell in r²SCAN (our DFT code). The gap with vibrations is from one snapshot, so its difference from the gap at rest is noisy. A gap is at Γ. It passes over one filled level for every 20 anions, and up to as many empty ones that are spread over fewer than ten atoms. Our DFT code is version 0.2.0, and VASP is version 6.6.1, in our patched build r10. PET-MAD gives forces in two ways, as the gradient of its energy and by a quicker direct prediction, which needn't agree with it. This cell was quenched with the gradient, and the glasses in the method's own check against measurements with the direct forces. The optical permittivity is from r²SCAN in VASP.", "check_against_measurements": {"summary": "This method failed its check, against internal photoemission from one group on 12 channels and photoemission from seven groups on silicon. Between channels, a change in the insulator's conduction edge over the channel's valence edge was 0.68 eV off (root mean square), where 0.5 was allowed and predicting no change gives 0.70. A change of insulator was 0.69 eV off for electrons, against 0.64, and 0.87 for holes, against 0.92. Without silica, both were about twice as far off as predicting no change. Against internal photoemission, the conduction edges of insulators other than silica lay 0.5 eV too low on silicon, on average, and 0.5 eV too high on germanium. Barriers for holes were 0.7 eV too high on average, and Al₂O₃'s and HfO₂'s on silicon 0.9 to 2.3 eV too high. Nine of the alloy channels weren't compared, SiGe among them. The channel's gap, which the barrier for electrons subtracts, is unchecked, as are the density, the permittivity and the bonds.", "properties": {}}, "caveats": ["By our own rule, a cell is partly crystallised if its cations' strongest Bragg peak is over half a perfect crystal's. Glassy ones have 0.15 to 0.4 of it, and some lie between.", "The hybrid's gaps of these glasses can miss those of real films by about 2 eV either way. Silica's is 9.9 eV against a measured 8.9 (Afanas'ev and Stesmans, 2000)."], "quench_ps": 14.4, "partly_crystallised": false, "density_g_cm3": 3.564, "optical_permittivity_zz": 3.821, "gap_ev": {"r2scan": 4.579, "hse06": 5.827, "dielectric_dependent_pbe0": 6.694, "dielectric_dependent_pbe0_with_vibrations": 6.407}, "cations": {"Al": {"anions_around": 4.769, "median_bond_angstrom": 1.828}, "Sc": {"anions_around": 6.0, "median_bond_angstrom": 2.117}}, "largest_force_left_ev_angstrom": 0.036, "structure_from_learned_potential": {"lattice_angstrom": [[10.933, 0.0, 0.0], [0.0, 10.933, 0.0], [0.0, 0.0, 10.933]], "sites_fractional": [["Al", 0.6028, 0.0403, 0.4605], ["O", 0.6707, 0.5008, 0.3204], ["O", 0.9483, 0.6587, 0.6827], ["Sc", 0.4363, 0.8401, 0.3305], ["O", 0.8655, 0.7556, 0.9845], ["Sc", 0.0059, 0.018, 0.6114], ["O", 0.6158, 0.4742, 0.7609], ["O", 0.143, 0.0338, 0.4769], ["Sc", 0.6228, 0.0839, 0.1888], ["O", 0.1755, 0.4379, 0.0006], ["O", 0.7396, 0.5962, 0.5366], ["O", 0.0062, 0.843, 0.2369], ["O", 0.4964, 0.42, 0.5697], ["Sc", 0.1152, 0.204, 0.4051], ["O", 0.3853, 0.055, 0.822], ["Sc", 0.9014, 0.253, 0.6976], ["Sc", 0.6856, 0.3774, 0.9061], ["Sc", 0.1916, 0.9742, 0.8605], ["Sc", 0.433, 0.2822, 0.4436], ["O", 0.481, 0.692, 0.6136], ["Sc", 0.5242, 0.5684, 0.4508], ["O", 0.783, 0.2329, 0.8512], ["O", 0.6832, 0.6771, 0.1094], ["Sc", 0.7678, 0.5872, 0.7176], ["O", 0.4346, 0.442, 0.3366], ["Sc", 0.3381, 0.1337, 0.2125], ["O", 0.159, 0.4986, 0.3028], ["Al", 0.6116, 0.3329, 0.649], ["O", 0.3446, 0.6373, 0.424], ["Sc", 0.8738, 0.8555, 0.8182], ["O", 0.4115, 0.6012, 0.8874], ["O", 0.3874, 0.759, 0.1758], ["Sc", 0.1362, 0.2632, 0.054], ["Sc", 0.0199, 0.4648, 0.911], ["Sc", 0.4244, 0.5271, 0.7235], ["O", 0.5127, 0.0711, 0.0338], ["Al", 0.8416, 0.1723, 0.2987], ["Al", 0.847, 0.3378, 0.1391], ["O", 0.3469, 0.8664, 0.9666], ["O", 0.691, 0.9028, 0.4943], ["O", 0.4849, 0.9816, 0.5793], ["O", 0.3243, 0.2535, 0.0608], ["Al", 0.3236, 0.7322, 0.5651], ["O", 0.0819, 0.6442, 0.8965], ["O", 0.5139, 0.2326, 0.2532], ["Sc", 0.0658, 0.0085, 0.1418], ["Al", 0.807, 0.594, 0.0346], ["O", 0.5856, 0.1896, 0.5436], ["O", 0.6041, 0.0031, 0.7812], ["O", 0.4366, 0.5334, 0.1188], ["Al", 0.4834, 0.9546, 0.9192], ["Al", 0.4969, 0.1106, 0.688], ["O", 0.5708, 0.7197, 0.3488], ["Sc", 0.1192, 0.7121, 0.7358], ["O", 0.0431, 0.3483, 0.7672], ["O", 0.9525, 0.5873, 0.1072], ["Al", 0.7327, 0.8484, 0.0401], ["O", 0.1229, 0.0965, 0.9789], ["O", 0.1841, 0.3429, 0.5256], ["O", 0.7375, 0.4434, 0.0881], ["O", 0.5868, 0.8352, 0.9646], ["Sc", 0.482, 0.6985, 0.0254], ["Sc", 0.2145, 0.2736, 0.6934], ["O", 0.8374, 0.7095, 0.3272], ["O", 0.9721, 0.1901, 0.5408], ["O", 0.9544, 0.0625, 0.2917], ["Sc", 0.554, 0.4018, 0.1908], ["O", 0.7936, 0.9707, 0.9431], ["Sc", 0.3122, 0.5786, 0.2511], ["Al", 0.0374, 0.7189, 0.0341], ["O", 0.2388, 0.9536, 0.2102], ["O", 0.7691, 0.1956, 0.1509], ["O", 0.7315, 0.7636, 0.7441], ["O", 0.8574, 0.0467, 0.7206], ["O", 0.8805, 0.3287, 0.3031], ["Sc", 0.9087, 0.6986, 0.5081], ["O", 0.9648, 0.5237, 0.4474], ["Al", 0.7437, 0.0771, 0.8334], ["Al", 0.6962, 0.6583, 0.2735], ["O", 0.5037, 0.0077, 0.3231], ["Sc", 0.8355, 0.9109, 0.3368], ["O", 0.1392, 0.1798, 0.2133], ["Sc", 0.4417, 0.2096, 0.9262], ["O", 0.1696, 0.6883, 0.1471], ["O", 0.2613, 0.8386, 0.6829], ["O", 0.362, 0.1832, 0.6143], ["O", 0.1578, 0.0911, 0.7114], ["Sc", 0.8076, 0.442, 0.4455], ["O", 0.3008, 0.1848, 0.376], ["O", 0.95, 0.8847, 0.4904], ["Sc", 0.1558, 0.5186, 0.4837], ["O", 0.7239, 0.9191, 0.1837], ["O", 0.3395, 0.3683, 0.8044], ["O", 0.5587, 0.2393, 0.7741], ["O", 0.7253, 0.0908, 0.3635], ["Sc", 0.6046, 0.842, 0.6381], ["O", 0.2472, 0.5982, 0.642], ["O", 0.3043, 0.8605, 0.4556], ["Al", 0.2542, 0.8283, 0.1002], ["O", 0.533, 0.3515, 0.0003], ["O", 0.7716, 0.3578, 0.6114], ["Sc", 0.1207, 0.8775, 0.3815], ["O", 0.0968, 0.7053, 0.4416], ["O", 0.0435, 0.8834, 0.7655], ["O", 0.1109, 0.866, 0.013], ["Sc", 0.0262, 0.6311, 0.273], ["O", 0.8254, 0.5195, 0.8877], ["Sc", 0.3495, 0.4468, 0.9773], ["Sc", 0.291, 0.0057, 0.5862], ["O", 0.9646, 0.3332, 0.0362]]}, "structure_after_r2scan": {"lattice_angstrom": [[10.83, -0.116, -0.075], [-0.116, 10.965, 0.085], [-0.075, 0.085, 10.989]], "sites_fractional": [["Al", 0.5976, 0.049, 0.4576], ["O", 0.67, 0.5006, 0.3201], ["O", 0.9538, 0.6432, 0.6801], ["Sc", 0.4404, 0.8413, 0.3308], ["O", 0.8636, 0.7564, 0.9856], ["Sc", 0.006, 0.0162, 0.6136], ["O", 0.6193, 0.473, 0.7594], ["O", 0.1434, 0.0301, 0.4819], ["Sc", 0.6252, 0.0851, 0.1843], ["O", 0.1761, 0.4388, 0.9994], ["O", 0.7388, 0.5916, 0.536], ["O", 0.0054, 0.8486, 0.241], ["O", 0.4942, 0.4247, 0.5739], ["Sc", 0.1186, 0.196, 0.4011], ["O", 0.3848, 0.0509, 0.8198], ["Sc", 0.9019, 0.251, 0.6973], ["Sc", 0.6874, 0.3762, 0.9052], ["Sc", 0.1886, 0.9757, 0.8654], ["Sc", 0.4021, 0.2932, 0.4653], ["O", 0.4833, 0.6954, 0.6114], ["Sc", 0.5255, 0.5674, 0.4504], ["O", 0.7859, 0.2335, 0.8507], ["O", 0.6813, 0.6764, 0.1092], ["Sc", 0.7694, 0.5892, 0.7173], ["O", 0.4319, 0.439, 0.337], ["Sc", 0.3438, 0.1343, 0.2113], ["O", 0.1555, 0.5002, 0.3036], ["Al", 0.6114, 0.3352, 0.6485], ["O", 0.3412, 0.6316, 0.4271], ["Sc", 0.874, 0.8616, 0.8239], ["O", 0.4157, 0.6008, 0.8854], ["O", 0.3873, 0.7595, 0.1777], ["Sc", 0.1336, 0.2629, 0.0509], ["Sc", 0.0196, 0.4662, 0.9079], ["Sc", 0.4243, 0.5284, 0.723], ["O", 0.5159, 0.0689, 0.0282], ["Al", 0.8449, 0.1737, 0.2981], ["Al", 0.8485, 0.3402, 0.1393], ["O", 0.345, 0.8642, 0.9677], ["O", 0.6837, 0.908, 0.4893], ["O", 0.4845, 0.9859, 0.5787], ["O", 0.3221, 0.2496, 0.052], ["Al", 0.3239, 0.7301, 0.5637], ["O", 0.0818, 0.6464, 0.8995], ["O", 0.5153, 0.2302, 0.2296], ["Sc", 0.0644, 0.0088, 0.144], ["Al", 0.804, 0.594, 0.0352], ["O", 0.579, 0.1952, 0.5431], ["O", 0.6058, 0.0043, 0.7801], ["O", 0.4331, 0.5333, 0.1178], ["Al", 0.4835, 0.9528, 0.9171], ["Al", 0.4992, 0.1122, 0.6875], ["O", 0.5704, 0.7169, 0.3457], ["Sc", 0.1202, 0.7099, 0.7367], ["O", 0.0453, 0.3482, 0.7665], ["O", 0.9491, 0.5891, 0.1107], ["Al", 0.7324, 0.8478, 0.0429], ["O", 0.1159, 0.096, 0.9792], ["O", 0.2093, 0.3427, 0.518], ["O", 0.7358, 0.4426, 0.0894], ["O", 0.5868, 0.8344, 0.9624], ["Sc", 0.4776, 0.6991, 0.026], ["Sc", 0.21, 0.2717, 0.6938], ["O", 0.8369, 0.7105, 0.3297], ["O", 0.9839, 0.1932, 0.546], ["O", 0.9587, 0.0658, 0.3019], ["Sc", 0.5522, 0.4023, 0.1895], ["O", 0.7947, 0.9731, 0.9479], ["Sc", 0.3121, 0.5771, 0.2511], ["Al", 0.0364, 0.7182, 0.0347], ["O", 0.2408, 0.9561, 0.2083], ["O", 0.7776, 0.1928, 0.1482], ["O", 0.7403, 0.7678, 0.7358], ["O", 0.8586, 0.0475, 0.7239], ["O", 0.881, 0.3305, 0.3027], ["Sc", 0.9095, 0.6945, 0.509], ["O", 0.9655, 0.5214, 0.448], ["Al", 0.746, 0.0783, 0.8366], ["Al", 0.6955, 0.6574, 0.2722], ["O", 0.5022, 0.0112, 0.3183], ["Sc", 0.832, 0.912, 0.3421], ["O", 0.1401, 0.1816, 0.2115], ["Sc", 0.4421, 0.2076, 0.9239], ["O", 0.1666, 0.6917, 0.1505], ["O", 0.262, 0.8344, 0.6789], ["O", 0.3582, 0.1818, 0.6213], ["O", 0.1564, 0.088, 0.7157], ["Sc", 0.8063, 0.4387, 0.4446], ["O", 0.3042, 0.173, 0.3764], ["O", 0.9481, 0.8806, 0.4943], ["Sc", 0.1582, 0.5198, 0.4834], ["O", 0.7233, 0.9173, 0.1855], ["O", 0.3373, 0.3685, 0.8006], ["O", 0.5594, 0.2403, 0.7735], ["O", 0.7242, 0.0968, 0.3633], ["Sc", 0.6052, 0.8472, 0.6376], ["O", 0.2473, 0.5972, 0.6435], ["O", 0.3079, 0.8588, 0.4544], ["Al", 0.2536, 0.8305, 0.1031], ["O", 0.5312, 0.3543, 0.9951], ["O", 0.7723, 0.354, 0.6101], ["Sc", 0.121, 0.877, 0.3843], ["O", 0.0978, 0.705, 0.4426], ["O", 0.0437, 0.8799, 0.7648], ["O", 0.1076, 0.8676, 0.0158], ["Sc", 0.0245, 0.6319, 0.2746], ["O", 0.8248, 0.5225, 0.8898], ["Sc", 0.3515, 0.4437, 0.9738], ["Sc", 0.2925, 0.001, 0.5901], ["O", 0.9628, 0.3375, 0.0341]]}, "run_times": ["r²SCAN and HSE06 on the channel's crystal in our DFT code (8 atoms): 59 s on 16 vCPUs (AMD EPYC).", "melt and quench of the insulator on the channel with PET-MAD, 10 runs (300 atoms): 729 to 1,687 s each on 16 vCPUs (AMD EPYC, Intel Xeon).", "r²SCAN relaxation of the stack in our DFT code, 10 runs (300 atoms): 378 to 933 s each on 16 vCPUs (AMD EPYC, Intel Xeon).", "melt, quench and vibrations of the glass with PET-MAD, on its energy's gradient, 6 runs (110 atoms): 1,768 to 1,846 s each on 4 vCPUs (Intel Xeon).", "r²SCAN relaxation of the glass in our DFT code, 6 runs (110 atoms): 106 to 324 s each on 16 vCPUs (AMD EPYC, Intel Xeon).", "levels of the glass in our DFT code, once with HSE06 and twice with dielectric-dependent PBE0, 6 runs (110 atoms): 231 to 377 s each on 16 vCPUs (AMD EPYC, Intel Xeon)."]}